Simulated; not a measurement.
{"formula": "Ca5NbN4F2", "space_group": "Amm2", "property": "Bader charges", "method": {"name": "r²SCAN, with Bader's analysis of the density", "program": "our DFT code", "known_error": "In our tests on over 100 crystals, our DFT code's and VASP's mean charges of an element differed by 0.01 e in the median, and by about 0.3 e at most, in perchlorates, where our DFT code's match a calculation with all the electrons."}, "notes": ["A Bader charge is not an oxidation state: in a salt it's usually smaller, and in an alloy it also counts how the atoms share the space.", "Our own script averages the atoms' charges, and gives any maximum of the density on a bond between two like atoms of a non-metal or metalloid to those atoms.", "The remaining notes are on the crystal's structure and ground state.", "r²SCAN can choose the wrong magnetic order, or give one to a crystal that really has none."], "caution": "Some of these results are doubtful; see the notes after them.", "structure": {"cell": {"a": 6.941, "b": 9.635, "c": 5.79}, "sites": [["Ca", "2a", 0, 0, 0], ["Ca", "8f", 0.2705, 0.1763, 0.4987], ["Nb", "2b", 0.5, 0, 0.0091], ["N", "4c", 0.2756, 0, 0.2111], ["N", "4e", 0.5, 0.1673, 0.8123], ["F", "4d", 0, 0.2225, 0.8185]], "relaxed_in": "r²SCAN", "starting_structure": "a calculated one from the Alexandria database"}, "values": {"mean_charges_e": {"Ca": 1.45, "Nb": 2.24, "N": -1.83, "F": null}, "mean_basin_volumes_Å3": {"Ca": 13.7, "Nb": 12.2, "N": 19.2, "F": null}, "electrons_outside_the_atoms_per_formula_unit": null}, "ground_state": {"method": "r²SCAN", "program": "our DFT code", "energy_above_hull_meV_per_atom": 83, "magnetic_order": "antiferromagnetic"}, "notes_on_the_results": {"notes": ["The density has maxima away from the nuclei, whose electrons belong to no atom.", "Some are so faint that a small change of the density could remove them. F has −0.91 e with them and about −1.03 without, so its charge is not settled.", "For the same reason we give no value for the electrons outside the atoms or F's mean volume.", "The basins leave out 3% of the cell, where the density is under 0.001 electrons per bohr³ or belongs to no atom.", "The remaining notes are on the crystal's structure and ground state.", "Each spin is spread over several atoms or lies between them. The spin density's absolute value adds up to 0.94 μB per formula unit, and the moments within atomic spheres, without their signs, to 0.19. The state that counts as parallel spins has a net moment of 1.00 μB per formula unit."]}, "run_times": {"this_property": ["Our DFT code, r²SCAN single point with Bader charges (24 atoms, 96 k-points, spin-polarised): 3.4 min on 4 vCPUs (Intel Xeon)."]}}